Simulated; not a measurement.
{"formula": "Hf4Zr4In3", "space_group": "Immm", "property": "relaxed structure and formation energy", "method": {"name": "r²SCAN", "program": "dft", "known_error": "On alloys and other crystals with few anions or none in our tests, it missed measured formation enthalpies by 0.05 eV per atom and volumes by 1.5% on average. Its competing phases and elements may have used any of our builds. Put on one zero, their energies agreed within 0.13 meV per atom in nine of ten, but about one magnetic run in fifty ended in another state."}, "notes": ["A learned potential took the relaxation's first steps, and DFT finished it. No distortion of lower symmetry was looked for, except any that an order of spins or orbitals brings, so the crystal may be unstable against one.", "The values with spin–orbit coupling rest on a further run, with no atom moved. All the others leave it out.", "The hull is built from a list of measured and predicted phases of these elements, in the same method. Most of those were relaxed by a learned potential and then loosely by DFT, which in a few left the potential's cell as it was.", "In our tests the cohesive energies of 22 transition metals missed by 0.4 eV per atom on average, and a compound carries its elements' errors in proportion.", "The states at the Fermi level are averaged over about 0.1 eV.", "A label such as Hf1 counts that element's sites, in the structure's order.", "The formation energy is relative to hcp Hf, ω-Zr (lower in r²SCAN than its usual form) and tetragonal In.", "Our list of phases has no other structure of this formula, so none was compared."], "values": {"formation_energy_eV_per_atom": -0.212, "energy_above_hull_meV_per_atom": 47, "cohesive_energy_eV_per_atom": 5.25, "band_gap_eV": 0.0, "states_at_fermi_level_per_eV_per_atom": 0.63, "unenhanced_sommerfeld_coefficient_mJ_per_K2_per_mol_of_atoms": 1.49, "density_g_per_cm3": 9.6, "volume_Å3_per_atom": 22.38, "magnetic_order": "none", "formation_energy_with_spin_orbit_eV_per_atom": -0.216, "band_gap_with_spin_orbit_eV": 0.0, "states_at_fermi_level_with_spin_orbit_per_eV_per_atom": 0.65, "dimensions_of_bonding": 3, "is_polar": false, "nearest_neighbours_Å": {"Hf–Hf": 3.02, "Hf–In": 3.09, "Zr–In": 3.12}, "neighbours": {"Hf1": "5 In (4 at 3.09 and 1 at 3.31 Å), 5 Zr (4 at 3.14 and 1 at 3.24 Å) and 2 Hf at 3.30 Å [cuboctahedron]", "Hf2": "6 Hf (4 at 3.02 and 2 at 3.30 Å), 5 Zr (4 at 3.15 and 1 at 3.16 Å) and 1 In at 3.36 Å [cuboctahedron]", "Zr1": "4 In at 3.13 Å, 6 Hf (4 at 3.15, 1 at 3.16 and 1 at 3.24 Å) and 2 Zr at 3.30 Å [cuboctahedron]", "Zr2": "5 In (4 at 3.12 and 1 at 3.25 Å), 4 Hf at 3.14 Å and 3 Zr (1 at 3.27 and 2 at 3.30 Å) [cuboctahedron]", "In1": "8 Zr at 3.12 Å, 2 In at 3.30 Å and 2 Hf at 3.31 Å [cuboctahedron]", "In2": "5 Hf (4 at 3.09 and 1 at 3.36 Å), 5 Zr (4 at 3.13 and 1 at 3.25 Å) and 2 In at 3.30 Å [cuboctahedron]"}, "lowest_mixture_of_other_formulas": [{"formula": "Zr5In3", "space_group": "I4/mcm", "share_of_atoms": 0.582, "formation_energy_eV_per_atom": -0.375, "structure_is_by_analogy": true}, {"formula": "Hf3In", "space_group": "I4/mmm", "share_of_atoms": 0.218, "formation_energy_eV_per_atom": -0.185, "structure_is_by_analogy": true}, {"formula": "Hf", "share_of_atoms": 0.2}], "energy_above_that_mixture_meV_per_atom": 47}, "structure": {"cell": {"a": 3.303, "b": 4.154, "c": 35.891}, "sites": [["Hf", "4i", 0, 0, 0.0921], ["Hf", "4i", 0, 0, 0.2702], ["Zr", "4i", 0, 0, 0.1822], ["Zr", "4i", 0, 0, 0.4545], ["In", "2a", 0, 0, 0], ["In", "4i", 0, 0, 0.3639]], "relaxed_in": "r²SCAN", "before_relaxation": {"source": "a calculated one from the Alexandria database", "space_group": "Immm", "cell": {"a": 3.311, "b": 4.175, "c": 35.805}, "sites": [["Hf", "4i", 0, 0, 0.092], ["Hf", "4i", 0, 0, 0.2709], ["Zr", "4i", 0, 0, 0.1824], ["Zr", "4i", 0, 0, 0.4543], ["In", "2a", 0, 0, 0], ["In", "4i", 0, 0, 0.3638]]}}, "notes_on_the_results": {"notes": ["No lower state came from starting with parallel or opposed spins. The first, coarse run had moments, which died in the relaxation."]}, "run_times": {"relaxation_and_ground_state": ["The learned potential PET-MAD, first guess at the structure, which DFT may not use (11 atoms): 12 s on 4 vCPUs (AMD EPYC).", "r²SCAN single point, 10 runs (11 atoms): from 19 s (121 k-points, light settings) to 61 s (121 k-points, spin-polarised, light settings) on 4 vCPUs (Intel Xeon), summing to 5.8 min.", "r²SCAN single point, 6 runs: from 15 s (11 atoms, 400 k-points) to 1.9 min (22 atoms, 120 k-points, spin-polarised, light settings) on 16 vCPUs, summing to 5.8 min.", "r²SCAN relaxation, 2 runs (11 atoms, 192 k-points, spin-polarised, 7 steps): 35 to 46 s each on 16 vCPUs (Intel Xeon).", "r²SCAN single point with band energies (11 atoms, 192 k-points, bands at 188 k-points): 20 s on 16 vCPUs (Intel Xeon).", "r²SCAN single point with density of states (11 atoms, 81 k-points, 648-point k-mesh for the density of states): 18 s on 16 vCPUs (Intel Xeon).", "r²SCAN+SOC single point with density of states (11 atoms, 81 k-points, 648-point k-mesh for the density of states): 41 s on 16 vCPUs (Intel Xeon).", "Together these used 2.7 vCPU-hours."]}}